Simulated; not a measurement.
{"formula": "La2AgIn3", "space_group": "Cm", "property": "electric field gradients and quadrupole couplings", "method": {"name": "r²SCAN", "program": "dft", "known_error": "In our tests on 74 crystals, none a known magnet or with a U, 83 quadrupole couplings lay typically 10% from the measured ones, but small ones can be far off, and in four salts with nearly degenerate d orbitals Fe's Mössbauer splittings were mostly 1.6 to 3 times too large."}, "notes": ["The gradients are for atoms at rest. Vzz is the tensor's principal value of largest size. A coupling is the size of eQVzz/h, for the isotope's tabulated quadrupole moment Q (Stone, IAEA, INDC(NDS)-0833, 2021). A site's number counts its element's sites in the structure's order.", "Spin–orbit coupling is left out, which can move the gradients at and beside In. In our tests it moved some heavy elements' by next to nothing, and Bi's in Bi₂Se₃ by over half.", "The gradients are those of the magnetic state, whose order, uneven filling of the orbitals or slight distortion can give a site a gradient or an asymmetry that the structure's symmetry forbids. Where it makes a site's atoms differ, the largest is given. An NQR line leaves out the hyperfine field of that order, which would split it."], "caution": "Some of these results are doubtful; see the notes after them.", "values": {"sites": {"La1": {"Vzz_1e21_V_per_m2": -2.67, "asymmetry": 0.75, "isotope": "139La", "quadrupole_coupling_size_MHz": 13.3, "highest_NQR_line_MHz": 2.68}, "La2": {"Vzz_1e21_V_per_m2": 5.36, "asymmetry": 0.1, "isotope": "139La", "quadrupole_coupling_size_MHz": 26.7, "highest_NQR_line_MHz": 5.71}, "Ag": {"Vzz_1e21_V_per_m2": 3.74, "asymmetry": 0.62}, "In1": {"Vzz_1e21_V_per_m2": -3.37, "asymmetry": 0.52, "Vzz_axis": "at 57° to its shortest bond (to In)", "isotope": "115In", "quadrupole_coupling_size_MHz": 63.0, "highest_NQR_line_MHz": 10.3}, "In2": {"Vzz_1e21_V_per_m2": -4.94, "asymmetry": 0.37, "Vzz_axis": "at 23° to its shortest bond (to Ag)", "isotope": "115In", "quadrupole_coupling_size_MHz": 92.2, "highest_NQR_line_MHz": 15.2}, "In3": {"Vzz_1e21_V_per_m2": 11.4, "asymmetry": 0.62, "Vzz_axis": "at 80° to its shortest bond (to Ag)", "isotope": "115In", "quadrupole_coupling_size_MHz": 213, "highest_NQR_line_MHz": 34.4}}}, "structure": {"cell": {"a": 11.465, "b": 4.96, "c": 7.9, "beta": 132.88}, "sites": [["La", "2a", 0, 0, 0], ["La", "2a", 0.0644, 0, 0.5686], ["Ag", "2a", 0.3602, 0, 0.5561], ["In", "2a", 0.3687, 0, 0.174], ["In", "2a", 0.6844, 0, 0.9737], ["In", "2a", 0.7004, 0, 0.4032]], "relaxed_in": "r²SCAN", "starting_structure": "a guess, made by putting other elements into another crystal's structure, and relaxing or resizing it with learned potentials"}, "ground_state": {"method": "r²SCAN", "program": "dft", "energy_above_hull_meV_per_atom": 19, "magnetic_order": "ferromagnetic", "kind_of_order_is_decided_in_this_method": false}, "notes_on_the_results": {"notes": ["By Löwdin's projections, In1's p orbital along the axis of Vzz holds 0.84 electrons, and the two across it 0.75 each on average; In2's p orbital along the axis of Vzz holds 0.85 electrons, and the two across it 0.74 each on average; In3's p orbital along the axis of Vzz holds 0.66 electrons, and the two across it 0.87 each on average. These counts move charge from anions to cations, so they compare only between sites with like neighbours, and to about 0.03 electron. In our tests such counts followed large changes of a gradient, but not always those of about 10%.", "At La1, La2 and Ag, a coarser mesh of k-points may change the gradient by up to a quarter, or by 0.04 × 10²¹ V/m² where it is small.", "The remaining notes are on the crystal's structure and ground state.", "The crystal lies 19 meV per atom above another structure of this formula, one from our own calculations in space group P3m1.", "The magnetic order is undecided, since the lowest states are too close to rank with confidence. DFT often gives a metal weak moments that the real one lacks, so this one's may not be real."]}, "run_times": {"this_property": ["r²SCAN single point with electric field gradients, 2 runs (6 atoms, spin-polarised): 97 s (1,215 k-points) and 3.4 min (2,592 k-points) on 16 vCPUs (AMD EPYC).", "r²SCAN single point (6 atoms, 560 k-points, spin-polarised): 46 s on 16 vCPUs (AMD EPYC).", "Together these used 92 vCPU-minutes."]}}